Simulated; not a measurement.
{"formula": "Ag6SbF12", "space_group": "R-3", "property": "phonon spectrum", "method": {"name": "harmonic phonons by finite displacements in r²SCAN", "program": "The DFT code for the forces and phonopy 4.13 for the interpolation, with our own scripts for the force constants and sums", "known_error": "In our tests on crystals that r²SCAN makes magnetic metals, the highest optical frequency at Γ, without any longitudinal shift, was typically 4% from the measured one and at worst 19% (12 crystals), but it gave a stable ferromagnet (hcp Co) a large imaginary mode in two programs."}, "notes": ["The force constants are from frozen waves at 4 distinct wavevectors, on a superlattice that is at least 13 Å across. The softest waves were calculated again with more k-points.", "The electrons are smeared by 0.15 eV, which weakens any anomaly that comes from the Fermi surface.", "The sums over the modes are given whether or not the crystal survives to each temperature, and leave out anharmonicity, thermal expansion, the electrons' part and the spins' part.", "The k-points can move a metal's low modes far: in our tests a denser mesh raised one by half in one metal, and made a large imaginary one real in another.", "The spectrum is that of this magnetic state, and weak moments that the real metal lacks could hide an instability.", "An instability that the Fermi surface causes between the calculated wavevectors could be missed, as could a weak one to a uniform strain.", "The Debye temperature is that of a Debye spectrum with the same mean frequency, and can lie far from the usual one, which rests on the sound waves.", "Wavevectors q are in the reciprocal axes of the conventional cell. After ≡ comes the shortest equivalent one.", "The values leave out spin–orbit coupling.", "The remaining notes are on the crystal's structure and ground state.", "Without a U, r²SCAN can turn an insulating oxide or halide with moments into a metal.", "r²SCAN can give a metal moments that are too large, or that the real one lacks, and can choose the wrong order."], "caution": "Some of these results are doubtful; see the notes after them.", "structure": {"cell": {"a": 10.209, "c": 9.985}, "sites": [["Ag", "18f", 0.0311, 0.2402, 0.6384], ["Sb", "3a", 0, 0, 0], ["F", "18f", 0.0158, 0.2316, 0.3947], ["F", "18f", 0.0622, 0.1738, 0.8905]], "relaxed_in": "r²SCAN", "starting_structure": "a calculated one from the Alexandria database"}, "values": {"has_imaginary_modes": false, "highest_frequency_cm-1": 623, "optical_frequencies_at_gamma_cm-1": [46, 47, 47, 48, 52, 52, 52, 53, 53, 61, 61, 67, 73, 73, 76, 88, 106, 106, 108, 132, 132, 140, 140, 143, 154, 154, 164, 169, 174, 174, 203, 203, 208, 208, 222, 230, 252, 258, 258, 260, 260, 266, 270, 297, 297, 326, 326, 368, 549, 549, 595, 615, 616, 616], "frequencies_at_zone_boundary_cm-1": {"q = (1/2, 0, 1/2)": [21, 28, 33, 35, 40, 43, 50, 50, 50, 54, 56, 59, 62, 62, 66, 71, 73, 77, 85, 96, 106, 107, 130, 131, 144, 147, 148, 152, 158, 159, 169, 173, 175, 194, 196, 209, 214, 216, 236, 253, 260, 260, 260, 260, 265, 268, 283, 298, 335, 348, 354, 543, 549, 594, 615, 616, 622], "q = (0, 1/2, 1)": [25, 28, 30, 32, 39, 40, 41, 50, 51, 55, 59, 62, 64, 69, 69, 71, 75, 77, 83, 90, 104, 115, 125, 135, 143, 149, 150, 150, 152, 159, 170, 175, 176, 188, 199, 200, 211, 219, 234, 259, 260, 260, 260, 260, 265, 267, 293, 297, 336, 350, 353, 540, 546, 593, 615, 621, 622], "q = (0, 0, 3/2) ≡ (0, 1, 1/2)": [29, 29, 31, 42, 42, 42, 46, 46, 52, 53, 54, 54, 56, 56, 58, 79, 79, 86, 88, 90, 90, 125, 132, 132, 147, 147, 149, 154, 154, 159, 170, 172, 172, 183, 183, 207, 207, 212, 239, 258, 260, 260, 260, 260, 264, 269, 308, 308, 330, 330, 365, 540, 540, 592, 622, 622, 623]}, "dispersion_cm-1": {"(ζ, 0, 0)": {"ζ = 0": [0, 0, 0, 46, 47, 47, 48, 52, 52, 52, 53, 53, 61, 61, 67, 73, 73, 76, 88, 106, 106, 108, 132, 132, 140, 140, 143, 154, 154, 164, 169, 174, 174, 203, 203, 208, 208, 222, 230, 252, 258, 258, 260, 260, 266, 270, 297, 297, 326, 326, 368, 549, 549, 595, 615, 616, 616], "ζ = 3/4*": [25, 25, 27, 34, 40, 43, 44, 47, 53, 54, 57, 59, 63, 65, 69, 73, 76, 81, 84, 90, 100, 117, 131, 132, 144, 145, 148, 152, 157, 159, 170, 175, 176, 186, 194, 206, 209, 212, 241, 253, 259, 259, 260, 260, 266, 267, 295, 303, 333, 337, 362, 542, 544, 593, 618, 619, 622], "ζ = 3/2": [25, 28, 30, 32, 39, 40, 41, 50, 51, 55, 59, 62, 64, 69, 69, 71, 75, 77, 83, 90, 104, 115, 125, 135, 143, 149, 150, 150, 152, 159, 170, 175, 176, 188, 199, 200, 211, 219, 234, 259, 260, 260, 260, 260, 265, 267, 293, 297, 336, 350, 353, 540, 546, 593, 615, 621, 622]}, "(ζ, ζ, 0)": {"ζ = 0": [0, 0, 0, 46, 47, 47, 48, 52, 52, 52, 53, 53, 61, 61, 67, 73, 73, 76, 88, 106, 106, 108, 132, 132, 140, 140, 143, 154, 154, 164, 169, 174, 174, 203, 203, 208, 208, 222, 230, 252, 258, 258, 260, 260, 266, 270, 297, 297, 326, 326, 368, 549, 549, 595, 615, 616, 616], "ζ = 1/3*": [19, 21, 32, 35, 39, 42, 43, 49, 52, 54, 58, 61, 65, 66, 69, 72, 75, 78, 84, 88, 102, 120, 122, 133, 142, 145, 150, 151, 155, 160, 170, 175, 176, 195, 196, 202, 211, 219, 233, 256, 259, 260, 260, 261, 265, 267, 288, 294, 344, 346, 351, 542, 546, 593, 615, 620, 620], "ζ = 1/2": [25, 28, 30, 32, 39, 40, 41, 50, 51, 55, 59, 62, 64, 69, 69, 71, 75, 77, 83, 90, 104, 115, 125, 135, 143, 149, 150, 150, 152, 159, 170, 175, 176, 188, 199, 200, 211, 219, 234, 259, 260, 260, 260, 260, 265, 267, 293, 297, 336, 350, 353, 540, 546, 593, 615, 621, 622]}, "(0, 0, ζ)": {"ζ = 0": [0, 0, 0, 46, 47, 47, 48, 52, 52, 52, 53, 53, 61, 61, 67, 73, 73, 76, 88, 106, 106, 108, 132, 132, 140, 140, 143, 154, 154, 164, 169, 174, 174, 203, 203, 208, 208, 222, 230, 252, 258, 258, 260, 260, 266, 270, 297, 297, 326, 326, 368, 549, 549, 595, 615, 616, 616], "ζ = 3/4*": [21, 21, 35, 38, 42, 42, 47, 48, 48, 54, 54, 58, 63, 63, 68, 76, 76, 79, 84, 97, 97, 118, 131, 131, 146, 146, 148, 154, 154, 159, 169, 175, 175, 191, 191, 209, 209, 213, 237, 254, 258, 258, 260, 260, 267, 268, 303, 303, 328, 328, 367, 544, 544, 593, 618, 619, 619], "ζ = 3/2": [29, 29, 31, 42, 42, 42, 46, 46, 52, 53, 54, 54, 56, 56, 58, 79, 79, 86, 88, 90, 90, 125, 132, 132, 147, 147, 149, 154, 154, 159, 170, 172, 172, 183, 183, 207, 207, 212, 239, 258, 260, 260, 260, 260, 264, 269, 308, 308, 330, 330, 365, 540, 540, 592, 622, 622, 623]}}, "density_of_states": {"bin_width_cm-1": 40, "percent_of_modes": [8, 24, 7, 14, 9, 7, 13, 4, 5, 1, 0, 0, 0, 4, 2, 5]}, "mean_frequency_cm-1": 197, "mean_frequency_by_element_cm-1": {"Ag": 89, "Sb": 234, "F": 248}, "debye_temperature_of_the_mean_frequency_K": 379, "widest_gap_cm-1": 172, "branch_groups": [{"branches": 39, "range_cm-1": [0, 243], "kinetic_energy_percent": {"F": 52, "Ag": 44}}, {"branches": 7, "range_cm-1": [251, 270], "kinetic_energy_percent": {"F": 87, "Sb": 11}}, {"branches": 2, "range_cm-1": [283, 308], "kinetic_energy_percent": {"F": 83, "Ag": 17}}, {"branches": 3, "range_cm-1": [326, 368], "kinetic_energy_percent": {"F": 84, "Ag": 16}}, {"branches": 2, "range_cm-1": [540, 549], "kinetic_energy_percent": {"F": 100}}, {"branches": 1, "range_cm-1": [592, 595], "kinetic_energy_percent": {"F": 100}}, {"branches": 3, "range_cm-1": [615, 623], "kinetic_energy_percent": {"F": 78, "Sb": 22}}], "zero_point_energy_meV_per_atom": 36.7, "vibrational_free_energy_meV_per_atom": {"50 K": 35, "100 K": 30, "200 K": 7, "298 K": -26, "600 K": -167, "1000 K": -413}, "vibrational_entropy_J_per_K_mol_atoms": {"50 K": 6.9, "100 K": 15.2, "200 K": 27.6, "298 K": 36.2, "600 K": 52.6, "1000 K": 65.1}, "isochoric_heat_capacity_J_per_K_mol_atoms": {"50 K": 9.0, "100 K": 15.1, "200 K": 20.4, "298 K": 22.4, "600 K": 24.2, "1000 K": 24.7}, "isochoric_specific_heat_at_298_K_J_per_g_K": 0.427, "mean_on_site_force_constant_N_per_m": {"Ag": 81, "Sb": 749, "F": 99}, "rms_displacement_along_one_axis_at_298_K_Å": null, "rms_displacement_along_one_axis_at_0_K_Å": null, "rms_displacement_by_axis_at_298_K_Å": null}, "ground_state": {"method": "r²SCAN", "program": "dft", "energy_above_hull_meV_per_atom": 34, "magnetic_order": "ferromagnetic", "kind_of_order_is_decided_in_this_method": false}, "notes_on_the_results": {"notes": ["The zone's boundary is listed only where a wave doubles the cell. The softest mode there has 60% of its kinetic energy on Ag, 24% on F and 16% on Sb, and moves the atoms mostly perpendicular to c.", "Every element moves unusually far, at least in one direction, so the interpolation may have made a sound branch too soft. So the displacements are unsettled and may be far off, and the sums at 50 to 200 K are less sure than the rest.", "It's calculated as a metal, without LO–TO splitting, so if the real crystal has a gap, the top of each band of modes may be too low.", "The forces are those of its calculated ferromagnetic order at 0 K.", "The dispersion's lines are in the reciprocal axes of the conventional cell, and run from Γ up to the wave that doubles the primitive cell. A point with * is interpolated, which is least sure for the lowest branches, and can make a real mode imaginary. Here the interpolation may well make the lowest modes too soft.", "The remaining notes are on the crystal's structure and ground state.", "The magnetic order is undecided, since a rougher run with opposed spins, which are slight within the atomic spheres, ended near or below parallel spins and wasn't followed up.", "The ground state's Fermi level lies about 0.2 eV below a gap of about 0.9 eV, with 1 hole between them for every 19 atoms."]}, "run_times": {"this_property": ["r²SCAN single point, 153 runs (spin-polarised): from 19 s (19 atoms, 160 k-points) to 8.1 min (38 atoms, 216 k-points) on 16 vCPUs (AMD EPYC), summing to 9.8 h.", "phonopy, phonon spectrum and thermal properties from given force constants (19 atoms): 2 s on 4 vCPUs (AMD EPYC).", "phonopy, phonon density of states from given force constants (19 atoms): 2 s on 4 vCPUs (AMD EPYC).", "phonopy, phonon dispersion from given force constants (19 atoms): 2 s on 4 vCPUs (AMD EPYC).", "Together these used 157 vCPU-hours."]}}